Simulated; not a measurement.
{"formula": "BaZnOS", "space_group": "Cmcm", "property": "relaxed structure and ground state", "method": {"name": "LAK", "program": "VASP 6.6.1", "in_general": "The crystal is relaxed with density functional theory in VASP, a plane-wave PAW code, using LAK, a meta-GGA functional, with spin. DFT starts from a learned potential's guess (PET-MAD or PET-OMat) where that lies near the starting structure, and from the starting structure too where the guess goes far. A few collinear magnetic orders are tried wherever a moment survives, and the relaxation keeps the starting symmetry unless such an order lowers it. All this is at 0 K, for perfectly ordered crystals, without zero-point energy, spin–orbit coupling, a Hubbard U or long-range dispersion forces. VASP gives the energies, forces and stresses, and our own optimiser moves the atoms and the cell, with the stress corrected for the finite cutoff."}, "values": {"volume_Å3_per_atom": 20.32, "density_g_per_cm3": 5.12, "formation_energy_eV_per_atom": -2.079, "band_gap_eV": 2.94, "least_direct_gap_eV": 3.18, "magnetic_order": "none"}, "structure": {"cell": {"a": 3.993, "b": 13.105, "c": 6.213}, "sites": [["Ba", "4c", 0, 0.391, 0.25], ["Zn", "4c", 0, 0.0958, 0.25], ["O", "4a", 0, 0, 0], ["S", "4c", 0, 0.691, 0.25]], "relaxed_in": "LAK", "starting_structure": "a measured one from the Crystallography Open Database", "before_relaxation": {"space_group": "Cmcm", "cell": {"a": 3.962, "b": 12.854, "c": 6.117}, "sites": [["Ba", "4c", 0, 0.3921, 0.25], ["Zn", "4c", 0, 0.0978, 0.25], ["O", "4a", 0, 0, 0], ["S", "4c", 0, 0.6939, 0.25]]}}, "measured": ["Measured at 240 K: a = 3.962 Å, b = 12.854 Å and c = 6.117 Å (Broadley et al., Inorganic Chemistry, 2005; COD 4310117). The relaxed volume is 4.4% larger. In the measured cell, the relaxed fractional coordinates put every atom within 0.04 Å of its measured place."], "notes_on_the_results": {"notes": ["Relaxed BaZnOS: space group Cmcm, 8 atoms in the primitive cell, 20.32 Å³ per atom, 5.12 g/cm³", "Neighbours: Ba has 4 O at 2.90 Å and 4 S (2 at 3.29 and 2 at 3.30 Å) [1 more S at 3.93 Å]. Zn has 2 O at 2.00 Å (102° apart) and 2 S at 2.35 Å [ZnO₂S₂ tetrahedron, angles 102 to 116°]. O has 2 Zn at 2.00 Å (180° apart) and 4 Ba at 2.90 Å. S has 2 Zn at 2.35 Å (116° apart) and 4 Ba (2 at 3.29 and 2 at 3.30 Å). The shortest Ba–Zn distance is 3.35 Å, Ba–Ba 3.99 Å and Zn–Zn 3.99 Å.", "Formation energy: −2.079 eV per atom, from bcc Ba (space group Im-3m), hcp Zn (space group P6_3/mmc), O₂ molecules and orthorhombic S₈ (space group Fddd).", "Magnetism: no moments survive from a start with parallel spins.", "Band gap (LAK): 2.94 eV, indirect, from Γ to the zone-boundary point k = (0, 1, 0). The least direct gap is 3.18 eV, at Γ. Here k is in the reciprocal axes of the conventional cell."]}, "run_times": {"this_calculation": ["VASP, LAK single point, 2 runs (8 atoms): 2.1 min (45 k-points, spin-polarised, light settings) and 3.8 min (144 k-points) on 4 vCPUs.", "The learned potential PET-OMat, finite-difference Hessian to precondition DFT's relaxation (8 atoms): 9 s on 4 vCPUs (AMD EPYC).", "VASP, LAK relaxation (8 atoms, 45 k-points, 4 steps): 5.7 min on 4 vCPUs (AMD EPYC).", "VASP, LAK single point with band energies (8 atoms, 72 k-points, bands at 91 k-points): 8.3 min on 4 vCPUs (AMD EPYC).", "Together these used 80 vCPU-minutes."]}}